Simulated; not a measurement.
{"formula": "Zn3Ga2Al2", "space_group": "P-1", "property": "electric field gradients and quadrupole couplings", "method": {"name": "r²SCAN", "program": "dft", "known_error": "In our tests on 74 crystals, 83 quadrupole couplings of various elements lay typically 10% from the measured ones, and within 25% four times in five, though small ones can be far off."}, "notes": ["The gradients are for atoms at rest. Vzz is the tensor's principal value of largest size. A coupling is the size of eQVzz/h, for the isotope's tabulated quadrupole moment Q (Stone, IAEA, INDC(NDS)-0833, 2021). A site's number counts its element's sites in the structure's order.", "The remaining notes are on the crystal's structure and ground state.", "The crystal's structure is within 0.1 Å of space group C2/m."], "caution": "Some of these results are doubtful; see the notes after them.", "structure": {"cell": {"a": 4.488, "b": 5.123, "c": 6.143, "alpha": 106.24, "beta": 102.65, "gamma": 110.98}, "sites": [["Zn", "1a", 0, 0, 0], ["Zn", "2i", 0.2647, 0.2647, 0.5292], ["Ga", "2i", 0.1174, 0.6182, 0.2364], ["Al", "2i", 0.3745, 0.8741, 0.7491]], "relaxed_in": "r²SCAN", "starting_structure": "a calculated one from the Alexandria database"}, "values": {"sites": {"Zn1": {"Vzz_1e21_V_per_m2": -4.81, "asymmetry": 0.75, "isotope": "67Zn", "quadrupole_coupling_size_MHz": 14.2, "highest_NQR_line_MHz": 3.92}, "Zn2": {"Vzz_1e21_V_per_m2": -4.05, "asymmetry": 0.03, "isotope": "67Zn", "quadrupole_coupling_size_MHz": 11.9, "highest_NQR_line_MHz": 3.58}, "Ga": {"Vzz_1e21_V_per_m2": 5.25, "asymmetry": 0.66, "isotope": "69Ga", "quadrupole_coupling_size_MHz": 21.7, "highest_NQR_line_MHz": 11.6}, "Al": {"Vzz_1e21_V_per_m2": 1.12, "asymmetry": 0.84, "Vzz_axis": "at 81° to its shortest bond (to Zn)", "isotope": "27Al", "quadrupole_coupling_size_MHz": 3.96, "highest_NQR_line_MHz": 1.08}}}, "ground_state": {"method": "r²SCAN", "program": "dft", "energy_above_hull_meV_per_atom": 94, "magnetic_order": "none"}, "notes_on_the_results": {"notes": ["By Löwdin's projections, Al's p orbital along the axis of Vzz holds 0.79 electrons, and the two across it 0.87 each on average. These counts move charge from anions to cations, so they compare only between sites with like neighbours, and to about 0.03 electron. In our tests an imbalance of under 0.2 electron followed the gradient poorly.", "At Zn1, Zn2 and Ga, a coarser mesh of k-points may change the gradient by up to a quarter, or by 0.04 × 10²¹ V/m² where it is small.", "Where the asymmetry is near 1, Vzz's sign and axis say little."]}, "run_times": {"this_property": ["r²SCAN single point with electric field gradients, 2 runs (7 atoms): 35 s (3,456 k-points) and 45 s (1,680 k-points) on 16 vCPUs.", "r²SCAN single point (7 atoms, 792 k-points): 32 s on 16 vCPUs (Intel Xeon).", "Together these used 30 vCPU-minutes."]}}